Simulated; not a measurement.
{"formula": "CaLa2Y4", "space_group": "R-3m", "property": "relaxed structure and formation energy", "method": {"name": "r²SCAN", "program": "dft", "known_error": "On alloys and other crystals with few anions or none in our tests, it missed measured formation enthalpies by 0.05 eV per atom and volumes by 1.5% on average. Its competing phases and elements may have used any of our builds. Put on one zero, their energies agreed within 0.13 meV per atom in nine of ten, but about one magnetic run in fifty ended in another state."}, "notes": ["A learned potential took the relaxation's first steps, and DFT finished it. No distortion of lower symmetry was looked for, except any that an order of spins or orbitals brings, so the crystal may be unstable against one.", "The hull is built from a list of measured and predicted phases of these elements, in the same method. Most of those were relaxed by a learned potential and then loosely by DFT, which in a few left the potential's cell as it was.", "In our tests the cohesive energies of 22 transition metals missed by 0.4 eV per atom on average, and a compound carries its elements' errors in proportion.", "The states at the Fermi level are averaged over about 0.1 eV.", "A label such as Y1 counts that element's sites, in the structure's order.", "The formation energy is relative to fcc Ca, double hcp La and hcp Y (ferromagnetic in r²SCAN, unlike the real metal; the moments lower that metal by about 40 meV per Y atom).", "Our list of phases has no other structure of this formula, so none was compared.", "r²SCAN can give a metal moments that are too large, or that the real one lacks, and can choose the wrong order."], "caution": "Some of these results are doubtful; see the notes after them.", "structure": {"cell": {"a": 3.704, "c": 63.612}, "sites": [["Ca", "3a", 0, 0, 0], ["La", "6c", 0, 0, 0.4299], ["Y", "6c", 0, 0, 0.144], ["Y", "6c", 0, 0, 0.2827]], "relaxed_in": "r²SCAN", "before_relaxation": {"source": "a calculated one from the Alexandria database", "space_group": "R-3m", "cell": {"a": 3.657, "c": 63.026}, "sites": [["Ca", "3a", 0, 0, 0], ["La", "6c", 0, 0, 0.4295], ["Y", "6c", 0, 0, 0.1441], ["Y", "6c", 0, 0, 0.2834]]}}, "values": {"formation_energy_eV_per_atom": 0.043, "energy_above_hull_meV_per_atom": 43, "cohesive_energy_eV_per_atom": 3.73, "band_gap_eV": 0.0, "states_at_fermi_level_per_eV_per_atom": 0.85, "unenhanced_sommerfeld_coefficient_mJ_per_K2_per_mol_of_atoms": 1.99, "density_g_per_cm3": 4.44, "volume_Å3_per_atom": 36.0, "magnetic_order": "antiferromagnetic", "kind_of_order_is_decided_in_this_method": false, "net_moment_μB_per_formula_unit": 0.0, "dimensions_of_bonding": 3, "is_polar": false, "nearest_neighbours_Å": {"Y–Y": 3.59, "La–Y": 3.62, "Ca–Ca": 3.7}, "neighbours": {"Ca": "6 Ca at 3.70 Å and 6 Y at 3.87 Å [cuboctahedron]", "La": "6 Y (3 at 3.62 and 3 at 3.70 Å) and 6 La at 3.70 Å [cuboctahedron]", "Y1": "9 Y (3 at 3.59 and 6 at 3.70 Å) and 3 La at 3.70 Å [cuboctahedron]", "Y2": "3 La at 3.62 Å, 6 Y at 3.70 Å and 3 Ca at 3.87 Å [cuboctahedron]"}, "lowest_mixture_of_other_formulas": [{"formula": "Y", "share_of_atoms": 0.571}, {"formula": "La", "share_of_atoms": 0.286}, {"formula": "Ca", "share_of_atoms": 0.143}], "energy_above_that_mixture_meV_per_atom": 43}, "notes_on_the_results": {"notes": ["The magnetic order is undecided, since the lowest states are too close to rank with confidence."]}, "run_times": {"relaxation_and_ground_state": ["The learned potential PET-MAD, first guess at the structure, which DFT may not use (7 atoms): 12 s on 4 vCPUs (Intel Xeon).", "r²SCAN single point, 6 runs (7 atoms): from 10 s (169 k-points, light settings) to 99 s (169 k-points, spin-polarised, light settings) on 4 vCPUs (AMD EPYC), summing to 4.6 min.", "r²SCAN single point, 8 runs (spin-polarised, light settings): from 28 s (7 atoms, 512 k-points) to 11 min (28 atoms, 128 k-points) on 16 vCPUs (AMD EPYC), summing to 17 min.", "r²SCAN relaxation, 3 runs (spin-polarised): from 28 s (7 atoms, 196 k-points, 6 steps) to 45 s (14 atoms, 169 k-points, 5 steps) on 16 vCPUs (AMD EPYC), summing to 1.9 min.", "r²SCAN single point with band energies (14 atoms, 169 k-points, bands at 64 k-points, spin-polarised): 33 s on 16 vCPUs (AMD EPYC).", "Together these used 5.4 vCPU-hours."]}}